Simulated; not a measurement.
{"molecule": "Ru(CO)3(py)", "what": "The cross section and rate for the ionisation of tricarbonyl(pyridine)ruthenium by electrons, with its polarisability, in the gas", "formula": "C8H5NO3Ru", "ligands": {"CO": "carbonyl", "py": "pyridine"}, "about": "Each species is calculated as one molecule in vacuum, in its lowest form found. Molecules are chosen to fill series, and some have never been made.", "series": ["The ions of M(CO)3(py), in the gas", "The ions of Ru(CO)3L (L neutral), in the gas"], "method": {"structure": "The lowest form found of the neutral, a singlet, from starts that the learned potential OrbMol-v2 proposed. It was relaxed in ωB97X-D3(BJ), in PySCF.", "cross_section": "The binary-encounter-Bethe (BEB) model of Kim and Rudd (Phys. Rev. A 50, 3954), a formula with no fitted constant, on the binding and kinetic energies of Hartree–Fock orbitals from PySCF 2.15.1. Those are in def2-TZVP. The level with the largest share (92%) of the orbital that ωB97X-D3(BJ)'s ion lacks is moved to ωB97M-V's vertical ionisation energy, as is any that lies above that, and the others keep Hartree–Fock's energies, which are often too deep. The rates depend strongly on those levels, so they're rougher than the peak. It's the total over all the ions that a collision gives, but leaves out excitation followed by autoionisation. Orbitals of like energies are listed together. Atoms beyond Ne have that basis uncontracted, and SBKJC core potentials, after Huo and Kim (Chem. Phys. Lett. 319, 576). Ionisation from those cores is left out.", "on_G₀W₀'s_levels": "The same sum, on ωB97X-D3(BJ)'s orbitals in that basis, with their binding energies from PySCF's G₀W₀ (density-fitted, by analytic continuation), and with no level moved. Each estimates a band of the photoelectron spectrum, without spin–orbit coupling, though beyond about 20 eV a real band often breaks up into satellites. Levels that DFT puts deeper than 40 eV only keep DFT's energies, and are marked so. A level's make-up is Löwdin's, in the free atoms' orbitals.", "dipole_and_polarisability": "ωB97M-V without its VV10 term, in PySCF, with all electrons in x2c-TZVPPall and diffuse functions. The polarisability is the electronic part alone, from the dipole in small static fields."}, "checks_against_measurements": ["On 1 measured peak cross section of a transition metal's compound, BEB on Hartree–Fock's levels is off by 0.30 Å² (2.0%), but that is too few to judge. BEB on G₀W₀'s levels is off by 9.7%.", "The rates, and the cross sections away from the peak, aren't checked.", "On 23 measured first photoelectron bands of transition metals' compounds (mostly closed shells), G₀W₀ is off by a mean of 0.25 eV (2.6%) and at most 0.7 eV, which passes the limit of 5% that was set beforehand. Their deeper levels aren't checked.", "On 16 measured polarisabilities (of hydrides, halides, three metallocenes and OsO4), ωB97M-V is off by a mean of 0.31 Å³ (3.6%), which passes the limit of 6% that was set beforehand, as do its trends. It had no case like this one, so this counts as unchecked."], "vertical_ionisation_energy_eV": {"ωB97M-V": 7.15, "PBE0-D3(BJ)": 7.31, "r²SCAN-D4": 7.44, "B2GP-PLYP-D3(BJ)": 7.68}, "Hartree–Fock_orbitals_[binding_eV,kinetic_eV,electrons]": [[8.2, 55.0, 2], [8.3, 56.0, 2, "moved to the ionisation energy"], [9.3, 60.3, 2], [10.2, 59.9, 2], [10.5, 28.8, 2], [11.9, 33.9, 2], [13.5, 48.5, 2], [15.2, 38.8, 2], [15.7, 50.8, 2], [16.0, 46.4, 4], [16.6, 50.3, 8], [17.0, 47.8, 6], [17.4, 34.2, 2], [17.8, 47.5, 2], [18.7, 35.2, 2], [19.2, 42.3, 2], [20.7, 31.6, 2], [21.0, 69.4, 4], [21.5, 60.5, 2], [24.4, 42.2, 4], [29.2, 43.9, 2], [30.7, 44.4, 2], [35.6, 49.4, 2], [40.0, 77.1, 6], [58.9, 59.3, 6], [86.2, 37.1, 2], [308.0, 436.0, 16], [425.3, 601.9, 2], [561.1, 794.4, 6]], "BEB_cross_section_Å²": {"8 eV": 0.165, "10 eV": 0.908, "12 eV": 2.12, "15 eV": 4.13, "20 eV": 8.3, "30 eV": 15.9, "50 eV": 22.8, "70 eV": 24.9, "100 eV": 24.9, "200 eV": 20.7, "500 eV": 12.6, "1000 eV": 7.75}, "its_peak": {"eV": 84, "Å²": 25.1}, "BEB_rate_coefficient_for_Maxwellian_electrons_m³_per_s": {"kT = 2 eV": {"value": 1.2e-15, "with_the_methods'_highest_and_lowest_ionisation_energies": [9.9e-16, 1.2e-15]}, "kT = 3 eV": {"value": 6.7e-15, "with_the_methods'_highest_and_lowest_ionisation_energies": [6.1e-15, 6.7e-15]}, "kT = 5 eV": {"value": 3.5e-14, "with_the_methods'_highest_and_lowest_ionisation_energies": [3.3e-14, 3.5e-14]}, "kT = 10 eV": {"value": 1.7e-13, "with_the_methods'_highest_and_lowest_ionisation_energies": [1.6e-13, 1.7e-13]}}, "on_G₀W₀'s_levels": {"G₀W₀_levels_[binding_eV,kinetic_eV,electrons,make-up]": [[7.3, 56.6, 4, "66% Ru 4d"], [8.0, 61.4, 2, "76% Ru 4d"], [8.9, 61.4, 2, "71% Ru 4d, 21% O 2p"], [10.6, 31.0, 2, "98% C 2p"], [11.6, 35.9, 2, "64% C 2p, 27% N 2p"], [11.9, 49.2, 2, "41% N 2p, 31% C 2p"], [13.7, 52.2, 2, "32% C 2p, 26% O 2p"], [13.8, 42.7, 2, "54% C 2p, 23% H 1s"], [14.5, 53.0, 4, "52% O 2p, 32% C 2p"], [14.7, 52.5, 6, "60% O 2p, 31% C 2p"], [15.0, 44.4, 2, "44% C 2p, 38% O 2p"], [15.0, 51.8, 4, "39% O 2p, 30% C 2p"], [15.1, 36.7, 2, "52% C 2p, 20% N 2p"], [15.5, 45.9, 2, "35% C 2p"], [15.8, 35.2, 2, "65% C 2p, 20% H 1s"], [17.1, 36.3, 2, "40% C 2p, 37% H 1s"], [17.2, 42.7, 2, "74% C 2p"], [17.9, 68.7, 4, "49% O 2p, 21% C 2s"], [18.2, 57.7, 2, "32% O 2p, 24% C 2s"], [18.8, 32.3, 2, "46% C 2p, 20% H 1s"], [21.5, 43.0, 4, "42% C 2p, 29% C 2s"], [25.2, 44.9, 2, "59% C 2s"], [26.2, 45.5, 2, "55% C 2s, 26% C 2p"], [30.2, 50.2, 2, "38% N 2s, 33% C 2s"], [33.6, 78.2, 6, "58% O 2s"], [52.2, 59.9, 6, "98% Ru 4p", "DFT's"], [75.7, 37.4, 2, "94% Ru 4s", "DFT's"], [281.7, 435.4, 16, "99% C 1s", "DFT's"], [394.1, 601.4, 2, "100% N 1s", "DFT's"], [524.3, 793.7, 6, "100% O 1s", "DFT's"]], "BEB_cross_section_Å²": {"8 eV": 0.281, "10 eV": 1.47, "12 eV": 2.87, "15 eV": 5.34, "20 eV": 11.1, "30 eV": 19.9, "50 eV": 27.4, "70 eV": 29.4, "100 eV": 29.1, "200 eV": 23.8, "500 eV": 14.4, "1000 eV": 8.8}, "its_peak": {"eV": 80, "Å²": 29.6}, "BEB_rate_coefficient_for_Maxwellian_electrons_m³_per_s": {"kT = 2 eV": 1.7e-15, "kT = 3 eV": 9.2e-15, "kT = 5 eV": 4.6e-14, "kT = 10 eV": 2.1e-13}, "agreement": "Its first level, at 7.20 eV, is within 1% of ωB97M-V's vertical ionisation energy without its spin–orbit shift. Its peak is 18% above that on Hartree–Fock's levels, and its rate at kT = 3 eV is 37% above theirs."}, "in_ωB97M-V": {"dipole_moment_D": 7.9, "mean_polarisability_Å³": 22.9}, "atoms_in_ωB97X-D3(BJ)_Å": "Ru 0.000 0.000 0.000; C -1.586 -0.821 -0.529; O -2.558 -1.358 -0.821; C -0.997 1.433 0.764; O -1.591 2.384 1.022; C 0.767 -0.443 -1.683; O 1.144 -0.515 -2.769; C 1.969 0.690 2.173; C 3.144 1.034 2.833; C 4.237 1.457 2.077; C 4.109 1.512 0.691; C 2.902 1.134 0.111; N 1.851 0.729 0.838; H 1.077 0.378 2.721; H 3.189 0.979 3.922; H 5.174 1.743 2.563; H 4.934 1.839 0.054; H 2.763 1.154 -0.970", "run_times": ["ωB97X-D3(BJ) relaxations of a neutral species, with its vibrations, and its single points in four functionals and with spin–orbit coupling, and its ions at that structure, its Hartree–Fock orbitals and its dipole in small fields, in PySCF (18 atoms): 1,411 s on 16 vCPUs (AMD EPYC).", "ωB97X-D3(BJ) single points of a neutral and its cation, with the neutral's Hartree–Fock orbitals and G0W0 levels, in PySCF (18 atoms): 394 s on 16 vCPUs (AMD EPYC)."]}